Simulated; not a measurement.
{"formula": "K4As3", "space_group": "Cmcm", "property": "effective masses", "method": {"name": "r²SCAN+rVV10 without spin–orbit coupling or phonons, as the bare bands' conductivity masses, averaged over each edge's carriers at 300 K", "program": "The DFT code and BoltzTraP2 26.3.1", "known_error": "We have no test on magnets, whose masses depend strongly on the functional."}, "notes": ["A carrier's mass is the harmonic mean over directions.", "The distance to the next band is the least at one k-point, among the states within 0.1 eV of the edge.", "The masses are averaged over magnetic domains.", "The moments are held in their order, which a real crystal may have lost at 300 K. Another order, even of nearly the same energy, can halve or double a heavy mass.", "The remaining notes are on the crystal's structure and ground state.", "r²SCAN+rVV10 can choose the wrong magnetic order, or give one to a crystal that really has none."], "caution": "Some of these results are doubtful; see the notes after them.", "structure": {"cell": {"a": 5.062, "b": 11.524, "c": 15.437}, "sites": [["K", "4a", 0, 0, 0], ["K", "4c", 0, 0.0227, 0.25], ["K", "8f", 0, 0.3061, 0.1087], ["As", "4c", 0, 0.7225, 0.25], ["As", "8f", 0, 0.3891, 0.6178]], "relaxed_in": "r²SCAN+rVV10", "starting_structure": "a calculated one, made by putting other elements into a structure from the Materials Project or the Crystallography Open Database and relaxing it with the learned potential PET-OMat"}, "values": {"electron_mass_mₑ": 0.69, "electron_masses_by_direction_mₑ": {"along a": 0.28, "along c": 1.4, "along b": 15}, "electron_density_of_states_mass_mₑ": 1.6, "effective_density_of_conduction_states_at_300_K_per_cm3": 5.2e+19, "distance_to_the_next_conduction_band_of_its_spin_eV": 0.0, "hole_mass_mₑ": 1.6, "hole_masses_by_direction_mₑ": {"along c": 1.2, "along a": 1.2, "along b": 4.3}, "hole_density_of_states_mass_mₑ": 1.7, "effective_density_of_valence_states_at_300_K_per_cm3": 5.4e+19, "distance_to_the_next_valence_band_of_its_spin_eV": 0.04}, "ground_state": {"method": "r²SCAN+rVV10", "program": "dft", "energy_above_hull_meV_per_atom": 6, "magnetic_order": "antiferromagnetic"}, "notes_on_the_results": {"notes": ["The gap of these bands, 0.16 eV, is well under HSE06's, 0.59, so a light band's mass is probably too light.", "The magnetic cell is twice as large as the crystal's primitive cell. That folds the bands, so the next band can be the same one, brought from another wavevector.", "The remaining notes are on the crystal's structure and ground state.", "In r²SCAN+rVV10, a gap as narrow as this crystal's is often half the real one, or less."]}, "run_times": {"this_property": ["r²SCAN+rVV10 single point with band energies, 6 runs (28 atoms, 120 k-points, spin-polarised): from 83 s (bands at 29 k-points) to 6.0 min (bands at 320 k-points) on 16 vCPUs, summing to 25 min.", "BoltzTraP2, band interpolation and Boltzmann transport (28 atoms, 8 bands, 701 irreducible k-points): 13 s on 4 vCPUs (AMD EPYC).", "Together these used 6.7 vCPU-hours."]}}